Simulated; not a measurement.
{"formula": "ZnGa2Se4", "space_group": "P-42m", "property": "point defect", "of": {"defect": "Si on Ga's site"}, "method": {"name": "HSE06 supercell at one k-point, with the atoms held where r²SCAN left them after a search in PBEsol, and corrected for its size", "program": "VASP 6.6.1, with our DFT code for the band gap and the permittivities, and pydefect 0.10.1 for the correction"}, "notes": ["Charges from +1 to −1 were calculated, in a supercell of 56 atoms whose images lie 11.3 Å apart. There, at one mean-value k-point, away from Γ, VASP relaxed eleven defect structures with PBEsol, and then, with r²SCAN, the best at each charge that the defect held. A relaxation stops, often at its first step in the second functional, once it is predicted to gain under 4 meV more in the first or 8 meV in the second, and that gain is counted. One that runs out of steps may have up to 50 meV left. The size correction (after Kumagai and Oba) uses a static permittivity of 9.9 to 10.2 by axis.", "Only the nearest neighbours are listed, so longer bonds may be left out.", "A shallow level's depth isn't the hybrid's own, since the model takes its mass and permittivity from the study in r²SCAN.", "The remaining notes are on the crystal's structure and ground state.", "The gap in r²SCAN is typically 20 to 30% too narrow, by our tests."], "caution": "The crystal's structure or ground state is in some doubt; see the notes after the results.", "structure": {"cell": {"a": 5.463, "c": 5.635}, "sites": [["Zn", "1a", 0, 0, 0], ["Ga", "2f", 0.5, 0, 0.5], ["Se", "4n", 0.2659, 0.2659, 0.2394]], "relaxed_in": "r²SCAN", "starting_structure": "a calculated one from the Alexandria database"}, "values": {"host_band_gap_eV": 2.17, "stable_charges": [1, 0], "transition_levels": [{"charges": "+1/0", "above_valence_band_eV": 2.15, "below_conduction_band_eV": 0.02, "kind": "shallow donor"}]}, "ground_state": {"method": "r²SCAN", "program": "our DFT code", "energy_above_hull_meV_per_atom": 9, "magnetic_order": "none"}, "notes_on_the_results": {"notes": ["VASP then ran HSE06 on three of the defect's structures and on the perfect cell, with the atoms held. Those are the states that were stable in r²SCAN or might become so, and the hybrid hasn't tested any other charge. The valence-band top is the perfect cell's highest level, moved by r²SCAN's step from its k-point to the true top, and the gap of 2.2 eV is HSE06's by our DFT code.", "As the Fermi level rises through the gap, the defect's charge goes from +1 to 0. (+1/0) is shallow: no deeper state of its electron was found, and a hydrogen-like model with a calculated band mass of 0.17 free-electron masses binds it by roughly 0.023 eV. No negative state was found to be stable in the gap (though the crossing (+1/−1) lies only 0.25 eV inside the conduction band).", "Counting from the valence-band top, the study from r²SCAN's energies, in the same gap, has (+1/0) shallow, about 0.023 eV from the conduction-band bottom by a hydrogen-like model.", "At a charge of +1, it has 4 Se at 2.31 Å, where Ga had 4 Se at 2.43 Å.", "The remaining notes are on the crystal's structure and ground state.", "The crystal lies 9 meV per atom above another structure of this formula, one from the Materials Project in space group I-4."], "on_the_method": {"known_error": "Twenty donors' levels were 0.13 eV from measured ones on average, but the eight deeper than 0.1 eV were 0.3 off and the worst 1.2."}}, "run_times": {"this_property": ["Our DFT code, r²SCAN single point (7 atoms, 54 k-points): 7 s on 4 vCPUs (Intel Xeon).", "Our DFT code, HSE06 single point with band energies, 2 runs (7 atoms, 54 k-points, bands at 1 k-point): 20 to 42 s each on 16 vCPUs.", "Our DFT code, r²SCAN single point with band energies (7 atoms, 108 k-points, bands at 4 k-points): 8 s on 4 vCPUs (Intel Xeon).", "Our DFT code, r²SCAN DFPT Γ-point phonons, permittivity and Born charges with their ground state (7 atoms, 5×5×5 k-mesh, further k-points of its own for the field's response): 29 s on 16 vCPUs (AMD EPYC).", "pydefect, finite-size charge corrections, 15 runs: 1 to 3 s each on 4 vCPUs, summing to 32 s.", "Its runs, timed or not, include those on the perfect crystal, and the semilocal search for the defect's structures."]}}